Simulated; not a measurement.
{"material": "amorphous Al₀.₆Si₀.₄O₁.₀₃N₀.₄₄ on InP", "family": "amorphous insulators on silicon, germanium and other cubic channels", "design": {"channel": "InP", "host": "Al", "guest": "Si", "share": 0.4, "nitrogen": 0.3}, "what": "one periodic stack of amorphous Al₀.₆Si₀.₄O₁.₀₃N₀.₄₄ and InP(001), with two interfaces", "formula": "Al42In48N34O80P40Si28", "method": "A stack is periodic, with two abrupt interfaces on InP(001), and has no native oxide, interlayer, hydrogen or fixed charge. Both of the channel's faces end in In. The insulator has just enough extra anions to take the electrons of the faces' cut bonds. The insulator was melted and quenched between the faces by the learned potential PET-MAD, with every mass set to 25 u, under restraints that keep the channel whole, its back bonds free of anions, the anions apart and the film unpolarised. Then r²SCAN relaxed it for up to about eight steps at one k-point, with the channel's inner planes held, and lined up the two sides by the potentials at their atoms. The insulator's edges are medians over 6 cells of the glass alone, which PET-MAD quenched and r²SCAN relaxed. They are from PBE0 with 1/ε∞ of exact exchange, in one snapshot of PET-MAD's zero-point and 300 K vibrations. The channel's edges are HSE06's at r²SCAN's lattice, with the valence edge raised as spin–orbit coupling raises r²SCAN's. The code is our DFT code, but for the channel's lattice and spin–orbit shift and the glass's ε∞, which are VASP's.", "check_against_measurements": {"summary": "This method failed its check, against internal photoemission from one group on 12 channels and photoemission from seven groups on silicon. Between channels, a change in the insulator's conduction edge over the channel's valence edge was 0.68 eV off (root mean square), where 0.5 was allowed and predicting no change gives 0.70. A change of insulator was 0.69 eV off for electrons, against 0.64, and 0.87 for holes, against 0.92. Without silica, both were about twice as far off as predicting no change. Against internal photoemission, the conduction edges of insulators other than silica lay 0.5 eV too low on silicon, on average, and 0.5 eV too high on germanium. Barriers for holes were 0.7 eV too high on average, and Al₂O₃'s and HfO₂'s on silicon 0.9 to 2.3 eV too high. Nine of the alloy channels weren't compared, SiGe among them. The channel's gap, which the barrier for electrons subtracts, is unchecked, as are the density, the permittivity and the bonds.", "properties": {}}, "caveats": ["The potential feels no long-range field, and it sets where the ions near the interface end up, and so the interface's dipole. Melting eight pairs again in r²SCAN moved their mean barriers by up to 0.7 eV, and the standard errors leave that out.", "A stack has a gap if r²SCAN gives it over 0.3 eV at its one k-point. The others are averaged in, and the mean is unsound if they are the majority.", "By our own rule, a cell is partly crystallised if its cations' strongest Bragg peak is over half a perfect crystal's. Glassy ones have 0.15 to 0.4 of it, and some lie between.", "The hybrid's gaps of these glasses can miss those of real films by about 2 eV either way. Silica's is 9.9 eV against a measured 8.9 (Afanas'ev and Stesmans, 2000)."], "against_photoemission": "This very pair wasn't compared. In the check's Al₂O₃ on InP, the insulator's conduction edge over the channel's valence edge is within 0.1 eV of one group's measured value, and the barrier for holes is 1.08 eV above what follows from that group's gap of the insulator. Nitrogen moves the valence edge, and this design may miss by another amount.", "this_stack": {"electron_barrier_ev": 2.759, "hole_barrier_ev": 2.206, "r2scan_gap_at_one_k_point_ev": 1.092}, "mean_of_all_stacks": {"electron_barrier_ev": 3.11, "hole_barrier_ev": 1.859, "percent_with_a_gap": 80.0}, "partly_crystallised": false, "strongest_bragg_peak_of_the_cations": 0.145, "mean_atom_of_the_channel_faces": {"bonds_to_insulator_anions": 2.312, "bonds_to_insulator_cations": 0.5, "bonds_along_the_face": 0.0, "share_with_under_four_bonds": 0.062}, "largest_force_left_ev_angstrom": 0.056, "quench_ps": 13.8, "structure_from_learned_potential": {"lattice_angstrom": [[11.81, 0.0, 0.0], [0.0, 11.81, 0.0], [0.0, 0.0, 33.401]], "sites_fractional": [["In", 0.001, 0.9893, 0.4432], ["In", 0.2504, 0.2809, 0.4591], ["In", 0.0016, 0.5008, 0.4299], ["In", 0.2966, 0.7742, 0.449], ["In", 0.4958, 0.0086, 0.437], ["In", 0.7732, 0.2523, 0.4449], ["In", 0.5353, 0.5411, 0.4276], ["In", 0.7538, 0.7617, 0.4482], ["P", 0.1367, 0.3687, 0.3988], ["P", 0.3639, 0.1475, 0.4031], ["P", 0.1389, 0.8708, 0.4026], ["P", 0.3788, 0.6411, 0.3927], ["P", 0.6399, 0.3743, 0.3996], ["P", 0.8843, 0.1227, 0.3974], ["P", 0.635, 0.881, 0.3981], ["P", 0.8717, 0.6378, 0.3966], ["In", 0.004, 0.2496, 0.3535], ["In", 0.2519, 0.0069, 0.3568], ["In", 0.0084, 0.7579, 0.3544], ["In", 0.2558, 0.5037, 0.3534], ["In", 0.5005, 0.2525, 0.3559], ["In", 0.7554, 0.0038, 0.3533], ["In", 0.5106, 0.7617, 0.3518], ["In", 0.7547, 0.5042, 0.3525], ["P", 0.125, 0.125, 0.3094], ["P", 0.375, 0.375, 0.3094], ["P", 0.125, 0.625, 0.3094], ["P", 0.375, 0.875, 0.3094], ["P", 0.625, 0.125, 0.3094], ["P", 0.875, 0.375, 0.3094], ["P", 0.625, 0.625, 0.3094], ["P", 0.875, 0.875, 0.3094], ["In", 0.0, 0.0, 0.2652], ["In", 0.25, 0.25, 0.2652], ["In", 0.0, 0.5, 0.2652], ["In", 0.25, 0.75, 0.2652], ["In", 0.5, 0.0, 0.2652], ["In", 0.75, 0.25, 0.2652], ["In", 0.5, 0.5, 0.2652], ["In", 0.75, 0.75, 0.2652], ["P", 0.125, 0.375, 0.221], ["P", 0.375, 0.125, 0.221], ["P", 0.125, 0.875, 0.221], ["P", 0.375, 0.625, 0.221], ["P", 0.625, 0.375, 0.221], ["P", 0.875, 0.125, 0.221], ["P", 0.625, 0.875, 0.221], ["P", 0.875, 0.625, 0.221], ["In", 0.0, 0.25, 0.1768], ["In", 0.25, 0.0, 0.1768], ["In", 0.0, 0.75, 0.1768], ["In", 0.25, 0.5, 0.1768], ["In", 0.5, 0.25, 0.1768], ["In", 0.75, 0.0, 0.1768], ["In", 0.5, 0.75, 0.1768], ["In", 0.75, 0.5, 0.1768], ["P", 0.125, 0.125, 0.1326], ["P", 0.375, 0.375, 0.1326], ["P", 0.125, 0.625, 0.1326], ["P", 0.375, 0.875, 0.1326], ["P", 0.625, 0.125, 0.1326], ["P", 0.875, 0.375, 0.1326], ["P", 0.625, 0.625, 0.1326], ["P", 0.875, 0.875, 0.1326], ["In", 0.9977, 0.0034, 0.0885], ["In", 0.2483, 0.2518, 0.0875], ["In", 0.9953, 0.5005, 0.0893], ["In", 0.2525, 0.7513, 0.0896], ["In", 0.4986, 0.005, 0.0866], ["In", 0.7538, 0.2443, 0.0893], ["In", 0.494, 0.5085, 0.0902], ["In", 0.7421, 0.7553, 0.0859], ["P", 0.1144, 0.3762, 0.0434], ["P", 0.3891, 0.1456, 0.0439], ["P", 0.1395, 0.8915, 0.0473], ["P", 0.3791, 0.6376, 0.0431], ["P", 0.6288, 0.3808, 0.0529], ["P", 0.8762, 0.1267, 0.0407], ["P", 0.611, 0.8791, 0.0362], ["P", 0.8713, 0.6241, 0.0456], ["In", 0.994, 0.259, 0.9943], ["In", 0.2553, 0.0281, 0.0026], ["In", 0.0189, 0.7484, 0.0134], ["In", 0.2383, 0.5163, 0.0059], ["In", 0.4916, 0.3147, 0.0001], ["In", 0.7622, 0.9907, 0.9964], ["In", 0.4606, 0.7852, 0.9882], ["In", 0.7468, 0.4921, 0.0026], ["O", 0.4314, 0.3498, 0.7276], ["O", 0.0251, 0.4613, 0.7632], ["O", 0.8479, 0.3072, 0.8149], ["Si", 0.9512, 0.425, 0.5147], ["Al", 0.9333, 0.1738, 0.5098], ["N", 0.2446, 0.2012, 0.5193], ["O", 0.8285, 0.5248, 0.7222], ["Al", 0.1675, 0.0434, 0.6368], ["Si", 0.0966, 0.7344, 0.7241], ["Si", 0.7874, 0.6344, 0.635], ["Si", 0.4138, 0.4348, 0.6898], ["Al", 0.1137, 0.6929, 0.9307], ["Al", 0.1271, 0.48, 0.581], ["Al", 0.0427, 0.569, 0.7986], ["N", 0.4447, 0.6615, 0.9411], ["N", 0.2241, 0.6406, 0.4845], ["Al", 0.7453, 0.4807, 0.5757], ["O", 0.8737, 0.7345, 0.6427], ["Si", 0.9143, 0.1006, 0.9074], ["O", 0.32, 0.9919, 0.7475], ["Si", 0.3184, 0.3133, 0.5422], ["Si", 0.821, 0.1717, 0.8255], ["Al", 0.9366, 0.4105, 0.6535], ["Si", 0.0921, 0.6443, 0.5062], ["Si", 0.9941, 0.4862, 0.8789], ["Al", 0.7655, 0.1989, 0.5797], ["Al", 0.4723, 0.6377, 0.7477], ["O", 0.0825, 0.8659, 0.8242], ["Al", 0.5838, 0.4917, 0.796], ["O", 0.6558, 0.8384, 0.9295], ["O", 0.7758, 0.0764, 0.6109], ["Si", 0.8677, 0.7786, 0.7622], ["N", 0.5036, 0.1888, 0.8655], ["Si", 0.5649, 0.1928, 0.9125], ["O", 0.8293, 0.1564, 0.8743], ["O", 0.5378, 0.7892, 0.8163], ["N", 0.0552, 0.0813, 0.4942], ["Al", 0.9147, 0.033, 0.5901], ["O", 0.6683, 0.2817, 0.9191], ["O", 0.1143, 0.0516, 0.7707], ["O", 0.5829, 0.4448, 0.9702], ["Al", 0.0179, 0.153, 0.6632], ["Si", 0.422, 0.079, 0.6501], ["Si", 0.4338, 0.854, 0.835], ["Si", 0.3173, 0.9364, 0.5792], ["Al", 0.313, 0.5488, 0.8211], ["N", 0.1959, 0.5895, 0.6196], ["O", 0.8789, 0.8537, 0.9902], ["Al", 0.9898, 0.8383, 0.6442], ["Al", 0.7881, 0.6414, 0.8373], ["Al", 0.0377, 0.2738, 0.5861], ["O", 0.0444, 0.8256, 0.9427], ["Si", 0.9622, 0.5343, 0.7295], ["N", 0.1887, 0.1577, 0.9657], ["O", 0.5356, 0.077, 0.6195], ["N", 0.9219, 0.1827, 0.5663], ["N", 0.0035, 0.0031, 0.6352], ["O", 0.0781, 0.7926, 0.6061], ["N", 0.7657, 0.7764, 0.7245], ["N", 0.2949, 0.7908, 0.5785], ["O", 0.276, 0.1947, 0.8285], ["Al", 0.4885, 0.0414, 0.7495], ["O", 0.0593, 0.3752, 0.5435], ["Al", 0.1722, 0.1232, 0.9123], ["O", 0.8624, 0.4736, 0.5466], ["Al", 0.5018, 0.8825, 0.517], ["Si", 0.363, 0.6877, 0.9005], ["Al", 0.336, 0.5158, 0.6065], ["O", 0.6158, 0.5838, 0.7533], ["O", 0.5197, 0.4205, 0.6589], ["Si", 0.6756, 0.0853, 0.5019], ["O", 0.0207, 0.5037, 0.6853], ["Al", 0.5384, 0.569, 0.6552], ["Al", 0.3835, 0.2195, 0.7061], ["O", 0.0334, 0.4056, 0.6141], ["O", 0.8796, 0.878, 0.4711], ["O", 0.6982, 0.6591, 0.8786], ["O", 0.0572, 0.8157, 0.6896], ["O", 0.6169, 0.1399, 0.4615], ["O", 0.6324, 0.9554, 0.5056], ["Si", 0.9074, 0.8358, 0.5179], ["Al", 0.5006, 0.1153, 0.5654], ["Al", 0.3047, 0.8924, 0.9148], ["Si", 0.7223, 0.722, 0.9202], ["N", 0.2838, 0.4251, 0.6669], ["Si", 0.8328, 0.4256, 0.8384], ["O", 0.6772, 0.625, 0.6683], ["Al", 0.0075, 0.9782, 0.7942], ["N", 0.6457, 0.1647, 0.5442], ["Si", 0.1691, 0.0857, 0.523], ["O", 0.0431, 0.083, 0.8932], ["Al", 0.3194, 0.8479, 0.7553], ["O", 0.455, 0.2246, 0.9439], ["Al", 0.668, 0.8663, 0.8091], ["Si", 0.5631, 0.2201, 0.8197], ["O", 0.9292, 0.2691, 0.6687], ["O", 0.6188, 0.4749, 0.5399], ["O", 0.6764, 0.9498, 0.6779], ["Si", 0.9115, 0.8579, 0.9423], ["N", 0.9063, 0.3154, 0.4847], ["O", 0.2391, 0.2614, 0.9003], ["O", 0.35, 0.9124, 0.9649], ["O", 0.69, 0.6307, 0.956], ["O", 0.0443, 0.5794, 0.9082], ["O", 0.9341, 0.8957, 0.76], ["Al", 0.3727, 0.1038, 0.8549], ["N", 0.8684, 0.4116, 0.8882], ["O", 0.4442, 0.5686, 0.702], ["Al", 0.2144, 0.3211, 0.8521], ["O", 0.4276, 0.7712, 0.7379], ["O", 0.3309, 0.3841, 0.9775], ["Al", 0.5745, 0.6019, 0.5118], ["O", 0.723, 0.632, 0.5911], ["N", 0.4192, 0.8803, 0.4707], ["N", 0.9819, 0.6733, 0.7512], ["O", 0.613, 0.0688, 0.9262], ["N", 0.2655, 0.2119, 0.7406], ["O", 0.45, 0.5692, 0.4838], ["O", 0.8289, 0.5007, 0.6322], ["O", 0.3495, 0.5767, 0.5507], ["Al", 0.5871, 0.3247, 0.5527], ["O", 0.2836, 0.031, 0.8933], ["O", 0.1968, 0.9951, 0.5575], ["O", 0.1322, 0.641, 0.9808], ["N", 0.306, 0.404, 0.5012], ["O", 0.8105, 0.1027, 0.4924], ["O", 0.7958, 0.7578, 0.5264], ["O", 0.5549, 0.3538, 0.8087], ["Al", 0.251, 0.2997, 0.6322], ["N", 0.4654, 0.0884, 0.6983], ["O", 0.1451, 0.0772, 0.692], ["O", 0.363, 0.2123, 0.6512], ["O", 0.8509, 0.3771, 0.9751], ["N", 0.2609, 0.3829, 0.5843], ["Si", 0.1734, 0.7751, 0.8096], ["O", 0.3127, 0.8152, 0.8106], ["N", 0.8471, 0.9826, 0.927], ["N", 0.2384, 0.7528, 0.9085], ["N", 0.6174, 0.9471, 0.7599], ["Al", 0.6933, 0.9633, 0.9024], ["O", 0.4274, 0.9872, 0.8289], ["O", 0.441, 0.5603, 0.7919], ["O", 0.9112, 0.2041, 0.9403], ["N", 0.0084, 0.5378, 0.4898], ["O", 0.0279, 0.767, 0.5097], ["O", 0.0949, 0.4058, 0.8602], ["Si", 0.6848, 0.8938, 0.7204], ["O", 0.6877, 0.1663, 0.8127], ["N", 0.9264, 0.547, 0.8353], ["Si", 0.1774, 0.7119, 0.592], ["Al", 0.8111, 0.3192, 0.9275], ["O", 0.1159, 0.6183, 0.5548], ["N", 0.315, 0.999, 0.6274], ["N", 0.1773, 0.6328, 0.8135], ["O", 0.7197, 0.5022, 0.8225], ["N", 0.4552, 0.6123, 0.6156], ["O", 0.6747, 0.8684, 0.5986], ["Al", 0.5582, 0.5672, 0.9464], ["N", 0.7896, 0.7582, 0.804], ["O", 0.9165, 0.9305, 0.5522], ["O", 0.6543, 0.6238, 0.467], ["Al", 0.7231, 0.6278, 0.7203], ["O", 0.293, 0.3982, 0.8147], ["Al", 0.3354, 0.2678, 0.7845], ["O", 0.7055, 0.3363, 0.5885], ["Al", 0.6643, 0.986, 0.6274], ["Al", 0.4244, 0.6991, 0.5733], ["Si", 0.2057, 0.0845, 0.7382], ["O", 0.1818, 0.6355, 0.7107], ["Al", 0.687, 0.7656, 0.5636], ["O", 0.857, 0.7489, 0.9196], ["Al", 0.303, 0.2632, 0.9489], ["O", 0.1751, 0.8043, 0.7577], ["O", 0.6895, 0.9437, 0.8522], ["Si", 0.3233, 0.546, 0.5034], ["N", 0.5468, 0.7364, 0.5395], ["O", 0.4734, 0.1693, 0.784], ["Al", 0.1752, 0.5394, 0.6713], ["N", 0.4338, 0.9782, 0.5539], ["N", 0.4473, 0.2639, 0.5576], ["N", 0.1299, 0.1976, 0.6238], ["O", 0.4182, 0.8223, 0.8827], ["O", 0.3685, 0.5883, 0.868], ["O", 0.9064, 0.0809, 0.8081]]}, "structure_after_r2scan": {"lattice_angstrom": [[11.81, 0.0, 0.0], [0.0, 11.81, 0.0], [0.0, 0.0, 33.401]], "sites_fractional": [["In", 0.992, 0.9824, 0.4431], ["In", 0.2462, 0.2712, 0.458], ["In", 0.9975, 0.4946, 0.4295], ["In", 0.2884, 0.7649, 0.4487], ["In", 0.4922, 0.9997, 0.4375], ["In", 0.7661, 0.2454, 0.4452], ["In", 0.5273, 0.5341, 0.4267], ["In", 0.7457, 0.7529, 0.4496], ["P", 0.1336, 0.3638, 0.3985], ["P", 0.3621, 0.1412, 0.4034], ["P", 0.1341, 0.8677, 0.4027], ["P", 0.3742, 0.6372, 0.3919], ["P", 0.6356, 0.3695, 0.3994], ["P", 0.8798, 0.1192, 0.3975], ["P", 0.6326, 0.8756, 0.3985], ["P", 0.8683, 0.6343, 0.3973], ["In", 0.0, 0.2458, 0.3536], ["In", 0.2488, 0.0035, 0.357], ["In", 0.0048, 0.7543, 0.3547], ["In", 0.2517, 0.4996, 0.3531], ["In", 0.4974, 0.2487, 0.3559], ["In", 0.7519, 1.0, 0.3536], ["In", 0.5079, 0.7586, 0.352], ["In", 0.7516, 0.5011, 0.3531], ["P", 0.125, 0.125, 0.3094], ["P", 0.375, 0.375, 0.3094], ["P", 0.125, 0.625, 0.3094], ["P", 0.375, 0.875, 0.3094], ["P", 0.625, 0.125, 0.3094], ["P", 0.875, 0.375, 0.3094], ["P", 0.625, 0.625, 0.3094], ["P", 0.875, 0.875, 0.3094], ["In", 0.0, 0.0, 0.2652], ["In", 0.25, 0.25, 0.2652], ["In", 0.0, 0.5, 0.2652], ["In", 0.25, 0.75, 0.2652], ["In", 0.5, 0.0, 0.2652], ["In", 0.75, 0.25, 0.2652], ["In", 0.5, 0.5, 0.2652], ["In", 0.75, 0.75, 0.2652], ["P", 0.125, 0.375, 0.221], ["P", 0.375, 0.125, 0.221], ["P", 0.125, 0.875, 0.221], ["P", 0.375, 0.625, 0.221], ["P", 0.625, 0.375, 0.221], ["P", 0.875, 0.125, 0.221], ["P", 0.625, 0.875, 0.221], ["P", 0.875, 0.625, 0.221], ["In", 0.0, 0.25, 0.1768], ["In", 0.25, 0.0, 0.1768], ["In", 0.0, 0.75, 0.1768], ["In", 0.25, 0.5, 0.1768], ["In", 0.5, 0.25, 0.1768], ["In", 0.75, 0.0, 0.1768], ["In", 0.5, 0.75, 0.1768], ["In", 0.75, 0.5, 0.1768], ["P", 0.125, 0.125, 0.1326], ["P", 0.375, 0.375, 0.1326], ["P", 0.125, 0.625, 0.1326], ["P", 0.375, 0.875, 0.1326], ["P", 0.625, 0.125, 0.1326], ["P", 0.875, 0.375, 0.1326], ["P", 0.625, 0.625, 0.1326], ["P", 0.875, 0.875, 0.1326], ["In", 0.9976, 0.0021, 0.0885], ["In", 0.248, 0.2509, 0.0872], ["In", 0.9958, 0.4989, 0.0888], ["In", 0.2539, 0.7491, 0.0894], ["In", 0.4996, 0.0023, 0.0867], ["In", 0.7542, 0.2445, 0.0892], ["In", 0.4949, 0.5071, 0.0899], ["In", 0.7428, 0.7531, 0.0853], ["P", 0.1108, 0.3699, 0.0429], ["P", 0.3877, 0.1412, 0.0434], ["P", 0.1368, 0.8862, 0.047], ["P", 0.3778, 0.6329, 0.0422], ["P", 0.6248, 0.3763, 0.0517], ["P", 0.874, 0.123, 0.0404], ["P", 0.607, 0.8736, 0.0356], ["P", 0.8687, 0.6187, 0.0445], ["In", 0.9949, 0.2463, 0.9928], ["In", 0.2531, 0.0207, 0.0029], ["In", 0.0171, 0.7428, 0.0127], ["In", 0.2363, 0.5087, 0.0058], ["In", 0.4871, 0.305, 0.999], ["In", 0.7583, 0.9855, 0.9969], ["In", 0.4585, 0.7763, 0.9865], ["In", 0.7443, 0.4836, 0.0014], ["O", 0.4283, 0.3341, 0.7242], ["O", 0.0133, 0.4461, 0.763], ["O", 0.8353, 0.2933, 0.8147], ["Si", 0.9436, 0.4138, 0.5146], ["Al", 0.9258, 0.1629, 0.5099], ["N", 0.2383, 0.1903, 0.5178], ["O", 0.8188, 0.5101, 0.7212], ["Al", 0.1594, 0.0305, 0.636], ["Si", 0.0865, 0.7194, 0.7241], ["Si", 0.7794, 0.622, 0.6345], ["Si", 0.4088, 0.4195, 0.6872], ["Al", 0.1033, 0.6781, 0.9307], ["Al", 0.1193, 0.4677, 0.5805], ["Al", 0.031, 0.5536, 0.7984], ["N", 0.4341, 0.6474, 0.9411], ["N", 0.2152, 0.6295, 0.4836], ["Al", 0.737, 0.4681, 0.575], ["O", 0.8656, 0.7224, 0.642], ["Si", 0.9039, 0.0864, 0.9074], ["O", 0.3129, 0.9751, 0.7475], ["Si", 0.3118, 0.3022, 0.5414], ["Si", 0.8114, 0.1569, 0.8246], ["Al", 0.9283, 0.3976, 0.6531], ["Si", 0.0839, 0.633, 0.5061], ["Si", 0.982, 0.4714, 0.879], ["Al", 0.7574, 0.1858, 0.58], ["Al", 0.4615, 0.6191, 0.747], ["O", 0.0709, 0.8491, 0.824], ["Al", 0.5727, 0.4753, 0.7957], ["O", 0.6426, 0.8239, 0.9296], ["O", 0.7673, 0.0632, 0.6111], ["Si", 0.8558, 0.7639, 0.7623], ["N", 0.4928, 0.174, 0.8652], ["Si", 0.5542, 0.1769, 0.9122], ["O", 0.8217, 0.139, 0.8731], ["O", 0.5264, 0.7727, 0.817], ["N", 0.0472, 0.0703, 0.4945], ["Al", 0.9067, 0.0204, 0.5904], ["O", 0.6607, 0.2619, 0.9189], ["O", 0.1077, 0.0322, 0.7704], ["O", 0.5769, 0.4274, 0.9666], ["Al", 0.0107, 0.1397, 0.6633], ["Si", 0.4131, 0.0654, 0.6497], ["Si", 0.4226, 0.8378, 0.8357], ["Si", 0.3099, 0.9239, 0.5784], ["Al", 0.3019, 0.5321, 0.8212], ["N", 0.1869, 0.5775, 0.6191], ["O", 0.8728, 0.8483, 0.9917], ["Al", 0.9824, 0.8263, 0.6441], ["Al", 0.7764, 0.6265, 0.8377], ["Al", 0.0287, 0.2618, 0.5862], ["O", 0.0335, 0.8107, 0.9436], ["Si", 0.9522, 0.5197, 0.7291], ["N", 0.1783, 0.149, 0.9665], ["O", 0.527, 0.0634, 0.6192], ["N", 0.9136, 0.17, 0.5666], ["N", 0.9959, 0.9909, 0.6353], ["O", 0.0703, 0.7806, 0.6059], ["N", 0.7545, 0.7611, 0.7243], ["N", 0.2857, 0.7789, 0.5771], ["O", 0.2631, 0.177, 0.8298], ["Al", 0.4775, 0.0252, 0.7489], ["O", 0.0506, 0.3633, 0.5435], ["Al", 0.1623, 0.1105, 0.9132], ["O", 0.8546, 0.4632, 0.5463], ["Al", 0.4939, 0.8708, 0.5162], ["Si", 0.3521, 0.673, 0.9005], ["Al", 0.3277, 0.5039, 0.6068], ["O", 0.6055, 0.5665, 0.7531], ["O", 0.5129, 0.4092, 0.6554], ["Si", 0.6697, 0.0752, 0.5015], ["O", 0.0125, 0.4892, 0.6852], ["Al", 0.5306, 0.5578, 0.6535], ["Al", 0.3754, 0.2046, 0.706], ["O", 0.0259, 0.3936, 0.6141], ["O", 0.8738, 0.8689, 0.471], ["O", 0.6899, 0.6424, 0.8801], ["O", 0.0485, 0.8017, 0.6897], ["O", 0.6129, 0.1336, 0.4614], ["O", 0.6231, 0.9457, 0.5032], ["Si", 0.9, 0.8254, 0.5176], ["Al", 0.4926, 0.1024, 0.5649], ["Al", 0.2939, 0.8774, 0.9152], ["Si", 0.711, 0.7082, 0.9214], ["N", 0.2776, 0.4138, 0.6649], ["Si", 0.8208, 0.411, 0.8386], ["O", 0.6688, 0.6124, 0.6675], ["Al", 0.9982, 0.9629, 0.7937], ["N", 0.6385, 0.1522, 0.5441], ["Si", 0.1626, 0.0751, 0.5223], ["O", 0.0338, 0.0674, 0.8943], ["Al", 0.3097, 0.8311, 0.7556], ["O", 0.445, 0.2105, 0.9435], ["Al", 0.6556, 0.8503, 0.8091], ["Si", 0.5531, 0.2038, 0.8195], ["O", 0.9217, 0.2558, 0.6679], ["O", 0.6106, 0.4619, 0.539], ["O", 0.6645, 0.9336, 0.6775], ["Si", 0.9008, 0.8459, 0.9436], ["N", 0.8988, 0.304, 0.4849], ["O", 0.2289, 0.2489, 0.9009], ["O", 0.3412, 0.8999, 0.9649], ["O", 0.6768, 0.6201, 0.9579], ["O", 0.0324, 0.5644, 0.9084], ["O", 0.9215, 0.8812, 0.7602], ["Al", 0.3621, 0.0873, 0.8557], ["N", 0.8572, 0.3964, 0.8881], ["O", 0.4384, 0.553, 0.7005], ["Al", 0.2023, 0.3056, 0.8528], ["O", 0.4163, 0.7528, 0.7381], ["O", 0.3246, 0.3745, 0.9768], ["Al", 0.5654, 0.5893, 0.5111], ["O", 0.7153, 0.6198, 0.5904], ["N", 0.4134, 0.8694, 0.4695], ["N", 0.9714, 0.6586, 0.7509], ["O", 0.5992, 0.0519, 0.9257], ["N", 0.2585, 0.1962, 0.7413], ["O", 0.4412, 0.5585, 0.4827], ["O", 0.8213, 0.4885, 0.6318], ["O", 0.3414, 0.5654, 0.55], ["Al", 0.5796, 0.3116, 0.5523], ["O", 0.273, 0.0171, 0.8946], ["O", 0.1906, 0.9843, 0.5568], ["O", 0.1259, 0.6288, 0.9807], ["N", 0.2983, 0.3933, 0.5005], ["O", 0.8045, 0.0901, 0.4925], ["O", 0.7863, 0.7481, 0.525], ["O", 0.5462, 0.3371, 0.8083], ["Al", 0.2438, 0.2865, 0.6312], ["N", 0.4555, 0.073, 0.6979], ["O", 0.1377, 0.0643, 0.6918], ["O", 0.3544, 0.1988, 0.6509], ["O", 0.8458, 0.3663, 0.9744], ["N", 0.2537, 0.3711, 0.5835], ["Si", 0.1627, 0.7583, 0.8099], ["O", 0.302, 0.7985, 0.811], ["N", 0.8359, 0.9689, 0.9268], ["N", 0.2273, 0.7382, 0.9081], ["N", 0.6054, 0.9306, 0.7597], ["Al", 0.6815, 0.948, 0.9023], ["O", 0.4153, 0.9708, 0.8298], ["O", 0.4294, 0.5421, 0.7913], ["O", 0.9009, 0.1898, 0.94], ["N", 0.0005, 0.5265, 0.4896], ["O", 0.0195, 0.7557, 0.5094], ["O", 0.0829, 0.3897, 0.8607], ["Si", 0.6732, 0.8784, 0.7202], ["O", 0.6776, 0.1493, 0.8124], ["N", 0.9146, 0.5318, 0.8352], ["Si", 0.1689, 0.6996, 0.5915], ["Al", 0.8013, 0.3054, 0.928], ["O", 0.1078, 0.6065, 0.5544], ["N", 0.3065, 0.9861, 0.6265], ["N", 0.1659, 0.6159, 0.8134], ["O", 0.7074, 0.4875, 0.823], ["N", 0.4448, 0.6029, 0.6151], ["O", 0.6667, 0.8563, 0.5978], ["Al", 0.5474, 0.5526, 0.9462], ["N", 0.7778, 0.7426, 0.804], ["O", 0.9082, 0.9176, 0.5527], ["O", 0.6462, 0.6134, 0.4666], ["Al", 0.7124, 0.6119, 0.7199], ["O", 0.2821, 0.3804, 0.8153], ["Al", 0.3235, 0.2474, 0.7863], ["O", 0.6983, 0.324, 0.5878], ["Al", 0.6553, 0.973, 0.6272], ["Al", 0.4155, 0.6875, 0.5724], ["Si", 0.1977, 0.0692, 0.7381], ["O", 0.1723, 0.6211, 0.7105], ["Al", 0.6784, 0.753, 0.5631], ["O", 0.8451, 0.7357, 0.9223], ["Al", 0.2948, 0.2525, 0.9492], ["O", 0.1653, 0.788, 0.758], ["O", 0.6789, 0.9272, 0.8521], ["Si", 0.3149, 0.5352, 0.5028], ["N", 0.5384, 0.7247, 0.5387], ["O", 0.4621, 0.1527, 0.7844], ["Al", 0.1671, 0.5262, 0.6708], ["N", 0.4261, 0.9657, 0.5531], ["N", 0.4399, 0.2506, 0.5565], ["N", 0.1223, 0.1848, 0.6234], ["O", 0.4076, 0.8072, 0.8833], ["O", 0.3576, 0.5734, 0.8679], ["O", 0.8993, 0.0701, 0.8061]]}, "definitions": "The barrier for holes is the channel's valence edge less the insulator's, and that for electrons is the insulator's conduction edge less the channel's. By our own rule, the glass's valence edge passes over one filled level for every 20 anions, which in oxides usually puts it 0.2 to 0.7 eV under the highest, and with nitrogen can put it further. Its conduction edge passes over up to as many empty levels that are spread over fewer than ten atoms.", "run_times": ["r²SCAN and HSE06 on the channel's crystal in our DFT code (8 atoms): 28 s on 16 vCPUs (AMD EPYC).", "melt, quench and vibrations of the glass with PET-MAD, 6 runs (124 atoms): 3,126 to 3,215 s each on 4 vCPUs (AMD EPYC).", "r²SCAN relaxation of the glass in our DFT code, 6 runs (124 atoms): 217 to 723 s each on 16 vCPUs (AMD EPYC).", "levels of the glass in our DFT code, once with HSE06 and twice with dielectric-dependent PBE0, 6 runs (124 atoms): 172 to 326 s each on 16 vCPUs (AMD EPYC, Intel Xeon).", "melt and quench of the insulator on the channel with PET-MAD, 10 runs (272 atoms): 812 to 1,761 s each on 16 vCPUs (AMD EPYC, Intel Xeon).", "r²SCAN relaxation of the stack in our DFT code, 10 runs (272 atoms): 129 to 688 s each on 16 vCPUs (AMD EPYC, Intel Xeon)."]}